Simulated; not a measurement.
{"formula": "Cs4AuI7", "space_group": "C2/m", "property": "electric field gradients and quadrupole couplings", "method": {"name": "r²SCAN+rVV10", "program": "dft", "known_error": "These runs use's own PAW data, which differ from the ground state's."}, "notes": ["The gradients are for atoms at rest. Vzz is the tensor's principal value of largest size. A coupling is the size of eQVzz/h, for the isotope's tabulated quadrupole moment Q (Stone, IAEA, INDC(NDS)-0833, 2021). A site's number counts its element's sites in the structure's order.", "Spin–orbit coupling is left out, which can move the gradients at and beside Au and I. In our tests it moved some heavy elements' by next to nothing, and Bi's in Bi₂Se₃ by over half."], "caution": "The crystal's structure or ground state is in some doubt; see the notes after the results.", "structure": {"cell": {"a": 18.97, "b": 6.063, "c": 12.25, "beta": 119.07}, "sites": [["Cs", "4i", 0.2837, 0, 0.7089], ["Cs", "4i", 0.4486, 0, 0.2617], ["Au", "2a", 0, 0, 0], ["I", "2b", 0, 0.5, 0], ["I", "4i", 0.0698, 0, 0.2444], ["I", "4i", 0.2355, 0, 0.9904], ["I", "4i", 0.3457, 0, 0.4527]], "relaxed_in": "r²SCAN+rVV10", "starting_structure": "a calculated one from the Alexandria database"}, "values": {"sites": {"Cs1": {"Vzz_1e21_V_per_m2": -2.01, "asymmetry": 0.6, "isotope": "133Cs", "quadrupole_coupling_size_MHz": 0.167, "highest_NQR_line_MHz": 0.034}, "Cs2": {"Vzz_1e21_V_per_m2": 6.28, "asymmetry": 0.35, "isotope": "133Cs", "quadrupole_coupling_size_MHz": 0.521, "highest_NQR_line_MHz": 0.11}, "Au": {"Vzz_1e21_V_per_m2": -27.7, "asymmetry": 0.16, "Vzz_axis": "towards a neighbouring I", "isotope": "197Au", "quadrupole_coupling_size_MHz": 367, "highest_NQR_line_MHz": 184}, "I1": {"Vzz_1e21_V_per_m2": 70.5, "asymmetry": 0.14, "isotope": "127I", "quadrupole_coupling_size_MHz": 1173, "highest_NQR_line_MHz": 351}, "I2": {"Vzz_1e21_V_per_m2": 60.6, "asymmetry": 0.12, "isotope": "127I", "quadrupole_coupling_size_MHz": 1009, "highest_NQR_line_MHz": 302}, "I3": {"Vzz_1e21_V_per_m2": 81.8, "asymmetry": 0.07, "isotope": "127I", "quadrupole_coupling_size_MHz": 1361, "highest_NQR_line_MHz": 408}, "I4": {"Vzz_1e21_V_per_m2": -1.63, "asymmetry": 0.44, "isotope": "127I", "quadrupole_coupling_size_MHz": 27.1, "highest_NQR_line_MHz": 7.85}}}, "ground_state": {"method": "r²SCAN+rVV10", "program": "dft", "energy_above_hull_meV_per_atom": 80, "magnetic_order": "none", "kind_of_order_is_decided_in_this_method": false}, "notes_on_the_results": {"notes": ["By Löwdin's projections in the DFT code, Au's d orbitals hold 9.68 electrons, and dxy + dx²−y² − (dxz + dyz)/2 − dz² is +0.18, with z along the axis of Vzz. These counts move charge from anions to cations, so they compare only between sites with like neighbours, and to about 0.03 electron. A positive imbalance makes Vzz more positive, but uneven p orbitals, which aren't counted, often outweigh it.", "The gradient at Au is less sure than the known error says. Those of linear gold(I) were 11 to 38% too small, and those of square-planar gold(III) up to 1.9 mm/s off, most of all where the measured one is near zero.", "At Cs1, Cs2, I1, I2, I3 and I4, a coarser mesh of k-points may change the gradient by up to a quarter, or by 0.04 × 10²¹ V/m² where it is small.", "The remaining notes are on the crystal's structure and ground state.", "The ground state's bands, in r²SCAN+rVV10, touch or overlap only slightly, and that functional can close a real gap."]}, "run_times": {"this_property": ["r²SCAN+rVV10 single point with electric field gradients (12 atoms, 360 k-points): 35 s on 16 vCPUs (Intel Xeon).", "r²SCAN+rVV10 single point with electric field gradients on a coarser k-mesh as a check (12 atoms, 144 k-points): 81 s on 4 vCPUs (Intel Xeon).", "r²SCAN+rVV10 single point (12 atoms, 144 k-points, spin-polarised): 2.0 min on 16 vCPUs (Intel Xeon).", "Together these used 46 vCPU-minutes."]}}